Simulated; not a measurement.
{"formula": "Ca4PdN2", "space_group": "Cmcm", "property": "point defect", "of": {"defect": "Si on N's site"}, "method": {"name": "HSE06 supercell at one k-point, with the atoms held where r²SCAN left them after a search in PBEsol, and corrected for its size", "program": "VASP 6.6.1, with our DFT code for the band gap and the permittivities, and pydefect 0.10.1 for the correction"}, "notes": ["Charges from +3 to −1 were calculated, in a supercell of 70 atoms whose images lie 11.0 Å apart. There, at one mean-value k-point, away from Γ, VASP relaxed 19 defect structures with PBEsol, and then, with r²SCAN, the best at each charge that the defect held. A relaxation stops, often at its first step in the second functional, once it is predicted to gain under 4 meV more in the first or 8 meV in the second, and that gain is counted. One that runs out of steps may have up to 50 meV left. The size correction (after Kumagai and Oba) uses a static permittivity of 20 to 34 by axis."], "caution": "Some of these results are doubtful; see the notes after them.", "structure": {"cell": {"a": 3.675, "b": 12.082, "c": 12.311}, "sites": [["Ca", "4a", 0, 0, 0], ["Ca", "4c", 0, 0.4398, 0.25], ["Ca", "8f", 0, 0.2617, 0.5999], ["Pd", "4c", 0, 0.1223, 0.25], ["N", "8f", 0, 0.3637, 0.0697]], "relaxed_in": "r²SCAN", "starting_structure": "a calculated one from the Alexandria database"}, "values": {"host_band_gap_eV": 0.76}, "ground_state": {"method": "r²SCAN", "program": "our DFT code", "energy_above_hull_meV_per_atom": 66, "magnetic_order": "none"}, "notes_on_the_results": {"notes": ["VASP then ran HSE06 on four of the defect's structures and on the perfect cell, with the atoms held. Those are the states that were stable in r²SCAN or might become so, and the hybrid hasn't tested any other charge. The valence-band top is the perfect cell's highest level, moved by r²SCAN's step from its k-point to the true top, and the gap of 0.8 eV is HSE06's by our DFT code.", "As the Fermi level rises through the gap, the defect's charge seems to go from +2 to −1. (+2/−1) isn't settled: at a charge of +1, a further electron may well be held like the one before it, but this method can't show by how much. The charge of −1 may not be stable at all, since the state at a charge of 0 may lie lower.", "Counting from the valence-band top, the study from r²SCAN's energies, in the same gap, has (+2/−1) unsettled at 0.51 eV.", "At a charge of −1, it has 1 Pd at 2.56 Å and 4 Ca at 2.69 to 3.00 Å, where N had 6 Ca at 2.40 to 2.61 Å (of which 2 Ca are now 3.20 Å away), and lies 0.8 Å off the site, and one Ca atom has moved 0.8 Å away from the defect's site. At a charge of +2, with one unpaired electron and 60% of the atoms' spin on one Si, two Pd and two N, it has 1 N at 1.71 Å, where N had 6 Ca at 2.40 to 2.61 Å (of which 6 Ca are now 2.92 to 5.30 Å away), and lies 2.7 Å off the site, and one Ca atom has moved 2.2 Å away from the defect's site.", "This method has missed carriers that trap themselves on low-spin Co in its oxides, so it may miss one on Pd here, and a level near a band edge may in truth be deeper. Not every starting structure settled in the search for a distortion that traps an electron at a charge of +3, so a lower state at a charge of +2 may have been missed.", "These further numbers aren't settled. By HSE06's own states, at +3, +2, +1 and −1, (+2/−1) lies 0.17 eV below the conduction-band bottom, and (+2/+1) lies 0.31 eV inside the conduction band.", "At a charge of +2 it has moved so far that it is really an interstitial beside a vacancy. Only the nearest neighbours are listed, so longer bonds may be left out.", "The remaining notes are on the crystal's structure and ground state.", "At its size, the gap in r²SCAN is typically 20 to 40% too narrow, by our tests, and can be under half the real one."], "on_the_method": {"known_error": "Only two deep acceptors' levels were checked, which were 0.06 and 0.13 eV deeper than measured."}}, "run_times": {"this_property": ["Our DFT code, r²SCAN single point (14 atoms, 40 k-points): 12 s on 4 vCPUs (Intel Xeon).", "Our DFT code, HSE06 single point with band energies (14 atoms, 96 k-points, bands at 3 k-points): 3.8 min on 16 vCPUs (AMD EPYC).", "Our DFT code, HSE06 single point (14 atoms, 96 k-points): 2.5 min on 16 vCPUs (Intel Xeon).", "Our DFT code, r²SCAN single point with band energies (14 atoms, 96 k-points, bands at 4 k-points): 19 s on 4 vCPUs (Intel Xeon).", "Our DFT code, r²SCAN DFPT Γ-point phonons, permittivity and Born charges with their ground state (14 atoms, 80 k-points, 270-point k-mesh for the density and further k-points of its own for the field's response): 3.0 min on 16 vCPUs (Intel Xeon).", "pydefect, finite-size charge corrections, 26 runs: 2 to 4 s each on 4 vCPUs, summing to 64 s.", "Its runs, timed or not, include those on the perfect crystal, and the semilocal search for the defect's structures."]}}